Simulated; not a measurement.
{"material": "amorphous SiO₂/largely crystalline HfO₂ with an oxide layer of 75% Sc and 25% Y", "family": "dipole layers between amorphous silica and largely crystalline hafnia", "design": {"dopant": "Y", "codopant": "Sc", "share": 75}, "added_cations_1e14_per_cm2": {"Sc": 5.44, "Y": 1.81}, "method": "Learned potentials made this structure. NEP89 quenched the two films, and PET-MAD relaxed them, and then, with every mass set to 25 u, melted the middle of the stack at 5000 K, held it at 3200 K for 4.5 ps, cooled it to 1400 K in 9 ps and then to 100 K, and relaxed it. r²SCAN at 500 eV (PAW, Γ point, dipole correction) then relaxed it for up to 12 steps, towards 0.12 eV/Å. Atoms tagged 0 stayed where the potentials put them, and those tagged 2 moved as one body. The undoped stacks' and crystalline oxides' values were calculated beforehand in the DFT code, with the same PAW files. A threshold shift is the vacuum step of a blank, which is the same stack with a layer of HfO₂, less this stack's.", "check_against_measurements": "This method missed its check: for six elements, differences between mean shifts were 0.32 V off, where 0.25 was allowed and predicting no change gives 0.44. That supports a large change's direction, and not its size. The other quantities are unchecked. Measured with Sc alone, in other stacks: −0.05 V for a whole film of its oxide, with fixed charge taken out (Adachi et al., ECS Transactions 11(4), 157, 2007). Measured with Y alone, in other stacks: −0.14 V for 0.1 nm of its oxide, and −0.22 V for 0.7 nm (Zheng et al., IEEE Transactions on Electron Devices, 2022).", "limits": "There is no silicon channel, gate metal or fixed charge, and the layer was put at the interface by hand. The potentials have no explicit long-range electrostatics. PET-MAD's energies favour large dipoles more than r²SCAN's do, so it probably exaggerates differences between layers. The slab's free faces can set its gap. The melt's height is fixed by an assumed volume for each oxide, which the added thickness mostly repeats.", "note": "This is one small glass. Its step scatters from glass to glass by 0.6 to 1.2 V, depending on the layer, so only the mean of many is a prediction. A state's shares are as the DFT code divides it among the atoms, and another division would give other shares.", "zero_of_the_shifts": "The blank only adds HfO₂ to HfO₂, which should shift nothing, yet its vacuum step lies 0.26 ± 0.05 V from that of the stack with no layer, for an unknown cause. So the zero of these shifts is unsure by about that much, and those from the blank were mostly more negative than the measured ones. This layer's mean shift is negative from the blank and positive from the stack with no layer, so the calculation doesn't show which way it moves a threshold.", "threshold_shift_of_all_cells_V": {"mean": -0.136, "standard_error": 0.066, "cells": 128, "mean_from_the_stack_with_no_layer": 0.129}, "r2SCAN": {"vacuum_step_hafnia_less_silica_eV": -0.403, "slab_gap_eV": 4.309, "highest_filled_state_shares": {"Si": 0.0, "O": 0.95, "Hf": 0.05, "Sc": 0.0, "Y": 0.0}, "lowest_empty_state_shares": {"Si": 0.01, "O": 0.22, "Hf": 0.08, "Sc": 0.68, "Y": 0.01}, "threshold_shift_V": -1.016, "largest_force_left_eV_per_angstrom": 0.051, "dopants": {"Sc": {"effective_coordination_number": 4.83, "oxygen_bond_angstrom": 2.08, "share_of_its_oxygens_on_Si": 0.35, "share_of_its_oxygens_on_Hf": 0.7}, "Y": {"effective_coordination_number": 4.71, "oxygen_bond_angstrom": 2.269, "share_of_its_oxygens_on_Si": 0.78, "share_of_its_oxygens_on_Hf": 0.22}}, "Si_O_Si_bridges": 42, "oxygens_on_one_Si": 12, "O_O_bonds": 0}, "structure_from_the_learned_potentials": {"cell_angstrom": [10.5, 10.5, 29.0], "elements": "Si O O Si Si Si Si O O Si Si O Si O O O O O O Si O O Si O O O O Si O Si O Si O O O O O O Si O O O Si O Si O Si Si O Si O Si Si O O Si O O O O O O O Si O Si O O O O O O O O O Hf Hf Hf O O O Hf O Hf O Hf O Hf Hf Hf O O O Hf O O Hf Hf O O Hf Hf O O O Hf O O Hf O O Hf O O O O O Hf Hf O O Hf O O Hf O O Hf Hf O O O O O O O O O O O Hf O O O Sc O O O Y Sc O Sc Sc O O O O Sc O O O Sc Y O", "tags": "00011000001101010111011001100101111101110100111110001101111001001010101012121222221222212211211211212121112211121121212211221222211121121121112211111111111111111111", "positions_angstrom": [[0.76, 0.581, 6.063], [4.452, 4.374, 8.229], [8.65, 3.185, 6.952], [2.23, 3.383, 11.859], [10.13, 4.239, 10.682], [4.683, 7.5, 6.762], [5.706, 1.906, 6.155], [0.191, 9.733, 6.77], [2.17, 0.05, 5.41], [8.631, 1.666, 6.363], [6.007, 6.7, 10.632], [4.536, 6.336, 10.147], [9.533, 9.768, 7.912], [6.344, 6.484, 14.038], [4.379, 6.017, 6.149], [0.857, 3.241, 10.967], [1.183, 1.844, 6.988], [1.457, 10.294, 11.239], [9.059, 3.855, 11.85], [8.923, 10.025, 13.734], [5.341, 3.475, 5.891], [5.484, 10.235, 9.784], [6.197, 4.972, 13.29], [3.704, 10.429, 7.665], [3.813, 7.754, 8.118], [1.915, 10.465, 13.765], [10.488, 5.744, 11.077], [9.352, 4.511, 7.556], [2.787, 3.875, 6.252], [5.52, 6.646, 15.486], [4.206, 8.718, 5.772], [9.066, 4.333, 13.416], [10.057, 10.058, 9.443], [9.9, 3.427, 14.475], [8.916, 0.654, 14.838], [7.34, 9.502, 13.742], [7.197, 1.58, 5.612], [5.962, 8.199, 11.4], [3.56, 3.43, 9.331], [6.535, 5.639, 11.763], [8.646, 0.603, 7.605], [3.372, 4.02, 10.837], [1.56, 3.396, 7.199], [2.054, 3.38, 8.745], [3.382, 7.352, 9.604], [1.91, 4.147, 13.23], [0.936, 7.011, 11.244], [2.556, 0.317, 12.343], [3.533, 8.688, 10.458], [7.62, 7.162, 7.911], [9.89, 1.242, 5.37], [4.726, 0.668, 8.695], [4.836, 9.403, 11.04], [2.735, 1.895, 12.201], [8.622, 8.436, 7.908], [10.428, 9.816, 11.011], [7.115, 6.819, 9.452], [3.987, 1.863, 9.541], [7.487, 4.122, 13.771], [9.582, 4.357, 9.152], [0.354, 4.46, 6.92], [10.27, 8.191, 11.169], [4.675, 0.869, 5.436], [4.265, 4.461, 6.604], [9.399, 10.4, 12.168], [3.661, 10.243, 6.04], [1.875, 6.897, 9.885], [8.454, 5.859, 7.327], [1.68, 7.16, 12.635], [5.608, 1.663, 7.772], [4.942, 4.161, 13.762], [6.298, 7.531, 7.024], [1.933, 3.447, 17.977], [6.641, 1.623, 23.628], [7.722, 8.628, 19.748], [5.203, 1.622, 22.102], [6.18, 1.547, 18.201], [10.459, 5.117, 22.098], [6.315, 10.37, 21.815], [9.086, 5.116, 23.566], [3.79, 6.877, 21.623], [10.453, 1.621, 22.099], [9.825, 3.017, 17.776], [5.201, 8.623, 22.108], [3.788, 10.375, 21.62], [7.788, 10.37, 23.2], [9.048, 3.361, 21.615], [0.904, 8.712, 18.167], [7.791, 6.869, 23.2], [7.792, 3.366, 23.198], [2.255, 0.083, 17.747], [6.001, 8.11, 16.087], [3.83, 8.627, 23.58], [1.041, 5.336, 18.079], [6.121, 1.644, 16.035], [9.041, 6.871, 21.616], [3.595, 10.433, 19.507], [8.779, 10.322, 19.458], [1.389, 8.622, 23.627], [10.206, 5.07, 19.732], [2.538, 6.871, 23.205], [8.734, 3.336, 19.482], [6.324, 3.37, 21.807], [10.185, 1.648, 19.967], [0.778, 1.714, 16.071], [3.469, 3.418, 19.454], [1.075, 3.369, 21.807], [6.647, 5.117, 23.628], [0.915, 1.672, 18.309], [4.916, 10.258, 18.011], [4.774, 7.023, 18.013], [2.54, 3.369, 23.201], [3.206, 2.321, 15.39], [1.112, 5.273, 15.972], [1.068, 6.871, 21.814], [2.388, 8.756, 19.596], [1.066, 10.372, 21.814], [8.818, 6.848, 19.463], [2.536, 10.372, 23.204], [9.082, 8.621, 23.571], [7.685, 5.077, 19.808], [3.526, 6.969, 19.559], [3.831, 1.622, 23.576], [3.797, 3.368, 21.619], [6.216, 5.132, 18.325], [6.316, 6.872, 21.817], [1.395, 5.119, 23.627], [10.452, 8.622, 22.1], [5.208, 5.119, 22.104], [2.427, 5.222, 19.641], [4.721, 3.313, 17.836], [10.225, 8.627, 19.93], [9.038, 10.372, 21.613], [4.928, 5.112, 19.92], [4.947, 1.644, 19.903], [6.642, 8.62, 23.63], [2.414, 1.655, 19.737], [10.182, 10.396, 17.985], [1.389, 1.625, 23.629], [7.655, 1.532, 19.647], [2.435, 0.401, 15.616], [1.655, 8.762, 16.035], [3.835, 5.12, 23.572], [9.082, 1.616, 23.573], [1.518, 3.546, 15.064], [9.412, 5.915, 13.652], [7.252, 3.375, 17.977], [9.668, 8.589, 14.047], [0.864, 7.118, 14.605], [3.638, 8.209, 16.535], [10.187, 7.02, 17.897], [4.953, 3.251, 15.661], [6.263, 8.546, 18.375], [5.822, 5.224, 16.224], [4.915, 8.63, 20.029], [7.374, 10.33, 17.678], [7.368, 6.782, 18.043], [9.334, 2.18, 15.945], [4.2, 9.96, 15.468], [3.928, 6.831, 15.218], [4.141, 10.268, 12.21], [6.232, 10.144, 15.575], [8.077, 7.512, 12.949], [2.234, 7.016, 17.864]]}, "structure_after_r2SCAN": {"cell_angstrom": [10.5, 10.5, 29.0], "elements": "Si O O Si Si Si Si O O Si Si O Si O O O O O O Si O O Si O O O O Si O Si O Si O O O O O O Si O O O Si O Si O Si Si O Si O Si Si O O Si O O O O O O O Si O Si O O O O O O O O O Hf Hf Hf O O O Hf O Hf O Hf O Hf Hf Hf O O O Hf O O Hf Hf O O Hf Hf O O O Hf O O Hf O O Hf O O O O O Hf Hf O O Hf O O Hf O O Hf Hf O O O O O O O O O O O Hf O O O Sc O O O Y Sc O Sc Sc O O O O Sc O O O Sc Y O", "tags": "00011000001101010111011001100101111101110100111110001101111001001010101012121222221222212211211211212121112211121121212211221222211121121121112211111111111111111111", "positions_angstrom": [[0.76, 0.581, 6.063], [4.452, 4.374, 8.229], [8.65, 3.185, 6.952], [2.306, 3.535, 11.833], [10.156, 4.372, 10.677], [4.683, 7.5, 6.762], [5.706, 1.906, 6.155], [0.191, 9.733, 6.77], [2.17, 0.05, 5.41], [8.631, 1.666, 6.363], [6.077, 6.773, 10.629], [4.604, 6.393, 10.167], [9.533, 9.768, 7.912], [6.594, 6.782, 13.864], [4.379, 6.017, 6.149], [0.918, 3.428, 10.968], [1.183, 1.844, 6.988], [1.604, 10.427, 11.089], [9.146, 4.02, 11.899], [9.073, 10.332, 13.592], [5.341, 3.475, 5.891], [5.556, 10.242, 9.719], [6.388, 5.222, 13.245], [3.704, 10.429, 7.665], [3.813, 7.754, 8.118], [2.039, 10.559, 13.644], [10.44, 5.926, 10.954], [9.352, 4.511, 7.556], [2.787, 3.875, 6.252], [5.816, 7.016, 15.316], [4.206, 8.718, 5.772], [9.197, 4.595, 13.433], [10.137, 10.113, 9.377], [10.071, 3.747, 14.496], [9.076, 0.992, 14.656], [7.502, 9.811, 13.532], [7.197, 1.58, 5.612], [6.057, 8.283, 11.369], [3.57, 3.431, 9.316], [6.704, 5.724, 11.686], [8.646, 0.603, 7.605], [3.442, 4.103, 10.778], [1.56, 3.396, 7.199], [2.054, 3.38, 8.745], [3.438, 7.392, 9.626], [2.045, 4.347, 13.17], [0.969, 7.121, 11.203], [2.662, 0.454, 12.232], [3.617, 8.727, 10.471], [7.62, 7.162, 7.911], [9.89, 1.242, 5.37], [4.726, 0.668, 8.695], [4.924, 9.464, 11.012], [2.789, 2.039, 12.159], [8.622, 8.436, 7.908], [10.565, 9.97, 10.93], [7.158, 6.868, 9.437], [3.982, 1.858, 9.54], [7.63, 4.37, 13.833], [9.582, 4.357, 9.152], [0.354, 4.46, 6.92], [10.344, 8.355, 11.166], [4.675, 0.869, 5.436], [4.265, 4.461, 6.604], [9.569, 10.657, 12.029], [3.661, 10.243, 6.04], [1.917, 6.975, 9.86], [8.454, 5.859, 7.327], [1.749, 7.271, 12.564], [5.608, 1.663, 7.772], [5.08, 4.476, 13.657], [6.298, 7.531, 7.024], [2.311, 3.812, 17.704], [6.998, 2.005, 23.385], [8.059, 9.009, 19.499], [5.56, 2.004, 21.859], [6.53, 1.923, 17.985], [10.816, 5.5, 21.855], [6.673, 10.753, 21.572], [9.443, 5.498, 23.323], [4.147, 7.26, 21.38], [10.81, 2.004, 21.856], [10.23, 3.441, 17.582], [5.558, 9.006, 21.865], [4.145, 10.757, 21.376], [8.146, 10.753, 22.957], [9.405, 3.744, 21.372], [1.232, 9.072, 17.983], [8.148, 7.252, 22.957], [8.149, 3.749, 22.955], [2.601, 0.441, 17.534], [6.331, 8.48, 15.873], [4.187, 9.009, 23.337], [1.362, 5.683, 17.902], [6.396, 1.997, 15.829], [9.399, 7.254, 21.372], [3.96, 10.792, 19.264], [9.112, 10.707, 19.235], [1.746, 9.004, 23.384], [10.549, 5.454, 19.534], [2.896, 7.254, 22.961], [9.09, 3.716, 19.256], [6.682, 3.752, 21.564], [10.539, 2.033, 19.734], [1.004, 1.986, 15.891], [3.818, 3.786, 19.232], [1.432, 3.752, 21.564], [7.004, 5.5, 23.385], [1.272, 2.043, 18.103], [5.273, 10.627, 17.743], [5.098, 7.398, 17.768], [2.898, 3.752, 22.958], [3.436, 2.609, 15.235], [1.358, 5.641, 15.822], [1.425, 7.254, 21.571], [2.74, 9.127, 19.376], [1.423, 10.755, 21.57], [9.144, 7.228, 19.232], [2.894, 10.755, 22.961], [9.439, 9.004, 23.327], [8.028, 5.44, 19.568], [3.872, 7.325, 19.33], [4.189, 2.005, 23.333], [4.154, 3.75, 21.376], [6.575, 5.481, 18.088], [6.674, 7.255, 21.573], [1.752, 5.501, 23.384], [10.81, 9.005, 21.857], [5.565, 5.501, 21.86], [2.769, 5.567, 19.433], [5.089, 3.673, 17.636], [10.554, 9.002, 19.705], [9.395, 10.755, 21.37], [5.276, 5.491, 19.672], [5.298, 2.006, 19.663], [6.999, 9.003, 23.387], [2.772, 2.025, 19.508], [10.522, 10.779, 17.779], [1.746, 2.007, 23.386], [8.002, 1.931, 19.431], [2.66, 0.705, 15.423], [1.909, 9.09, 15.895], [4.192, 5.503, 23.329], [9.439, 1.999, 23.33], [1.716, 3.84, 15.037], [9.537, 6.186, 13.566], [7.648, 3.726, 17.69], [9.807, 8.902, 13.954], [0.993, 7.449, 14.551], [3.905, 8.545, 16.34], [10.512, 7.387, 17.679], [5.179, 3.561, 15.505], [6.603, 8.922, 18.126], [6.112, 5.588, 16.038], [5.266, 9.01, 19.774], [7.742, 10.747, 17.466], [7.699, 7.148, 17.81], [9.519, 2.433, 15.889], [4.437, 10.289, 15.248], [4.232, 7.193, 15.031], [4.247, 10.428, 12.102], [6.438, 10.514, 15.359], [8.304, 7.802, 12.768], [2.555, 7.364, 17.681]]}, "run_times": ["melt and quench of 2 cells with the learned potential PET-MAD, 64 runs (164 atoms): 3,015 to 5,520 s each on 4 vCPUs (AMD EPYC, Intel Xeon).", "r²SCAN relaxation, 128 runs (164 atoms): 101 to 997 s each on 16 vCPUs (AMD EPYC, Intel Xeon).", "HSE06 single point, 4 runs (164 atoms): 421 to 898 s each on 16 vCPUs (AMD EPYC, Intel Xeon)."]}